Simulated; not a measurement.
{"formula": "Ti3NbMn2", "space_group": "P4/mmm", "property": "plasma frequency and Fermi velocity", "method": {"name": "r²SCAN", "program": "The DFT code and BoltzTraP2 26.3.1", "known_error": "In our tests on 28 metals, its plasma frequencies missed the measured ones by 13% in the median and were mostly too high, most of all in the magnets Fe and FeSn, at 1.7 and 2.6 times the measured."}, "notes": ["BoltzTraP2 interpolated the bands from 225 irreducible k-points. The sums over the Fermi surface are at 300 K, without spin–orbit coupling. The plasma frequency is Drude's, unscreened. All electrons are taken to have one mean free path λ, which isn't calculated. Correlations that make electrons heavier are left out.", "These are the figures of the magnetic order that is given, and can change much with that order.", "The remaining notes are on the crystal's structure and ground state.", "r²SCAN can give a metal moments that are too large, or that the real one lacks, and can choose the wrong order."], "caution": "The crystal's structure or ground state is in some doubt; see the notes after the results.", "structure": {"cell": {"a": 3.001, "c": 9.859}, "sites": [["Ti", "1a", 0, 0, 0], ["Ti", "2g", 0, 0, 0.2981], ["Nb", "1d", 0.5, 0.5, 0.5], ["Mn", "2h", 0.5, 0.5, 0.1541]], "relaxed_in": "r²SCAN", "starting_structure": "a calculated one from the Alexandria database"}, "values": {"plasma_frequency_eV": 4.87, "rms_fermi_velocity_1e5_m_per_s": 3.87, "resistivity_times_mean_free_path_1e-16_ohm_m2": 8.62, "lowest_plasma_frequency_eV": 3.17, "highest_plasma_frequency_eV": 5.52, "resistivity_times_mean_free_path_along_best_axis_1e-16_ohm_m2": 6.73, "resistivity_times_mean_free_path_along_worst_axis_1e-16_ohm_m2": 19.7, "spin_polarisation_of_current_percent": -12}, "ground_state": {"method": "r²SCAN", "program": "dft", "energy_above_hull_meV_per_atom": 36, "magnetic_order": "ferrimagnetic", "kind_of_order_is_decided_in_this_method": false}, "notes_on_the_results": {"notes": ["The plasma frequency is 5.52 eV in the ab plane and 3.17 along c, with a root mean square of 4.87.", "The resistivity times λ is 6.73 × 10⁻¹⁶ Ω m² in the ab plane and 19.7 along c, with a harmonic mean of 8.62.", "The mean plasma frequency is 3.22 eV for the majority spin and 3.64 eV for the minority spin, which add in squares. In these sums the two spins have 0.25 and 0.65 states per eV and atom, with root-mean-square velocities of 4.89 and 3.41 × 10⁵ m/s. With one relaxation time, the current's spin polarisation is 12%, in favour of the minority spin.", "The remaining notes are on the crystal's structure and ground state.", "The magnetic order is undecided, since the lowest states are too close to rank with confidence."]}, "run_times": {"this_property": ["r²SCAN single point with band energies (6 atoms, 972 k-points, bands at 90 k-points, spin-polarised): 27 s on 4 vCPUs (AMD EPYC).", "r²SCAN single point with band energies, 2 runs (6 atoms, 972 k-points, spin-polarised): 14 s (bands at 225 k-points) and 16 s (bands at 320 k-points) on 16 vCPUs (AMD EPYC).", "BoltzTraP2, band interpolation and Boltzmann transport, 2 runs (6 atoms, 14 bands): 9 s (90 irreducible k-points) and 11 s (225 irreducible k-points) on 4 vCPUs (AMD EPYC).", "Together these used 11 vCPU-minutes."]}}